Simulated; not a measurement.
{"formula": "C10H7BF2N2O2", "space_group": "P-1", "property": "band gap", "method": {"name": "HSE06, without phonons or spin–orbit coupling, but for the values that name the coupling", "program": "dft", "known_error": ""}, "notes": ["HSE06's band edges were sought on its k-mesh, at points where the ground state's bands lie at or near their edges, and where its own levels pointed to a narrower gap. So a place that symmetry doesn't fix is usually taken from those bands, and is only rough.", "Coordinates of k are in the reciprocal axes of the conventional cell."], "values": {"band_gap_eV": 3.16, "gap_type": "indirect", "valence_top_at": "Γ", "conduction_bottom_at": "zone-boundary point k = (0.5, 0, 0.5)", "least_direct_gap_eV": 3.22, "least_direct_gap_at": "near k = (0.1, 0, 0.35)", "band_gap_with_spin_orbit_eV": 3.16}, "structure": {"cell": {"a": 7.041, "b": 8.497, "c": 9.127, "alpha": 87.51, "beta": 68.23, "gamma": 67.53}, "sites": [["C", "2i", 0.128, 0.3864, 0.1715], ["C", "2i", 0.1438, 0.2745, 0.2843], ["C", "2i", 0.2011, 0.5195, 0.1671], ["C", "2i", 0.2241, 0.9467, 0.7048], ["C", "2i", 0.2281, 0.2955, 0.3954], ["C", "2i", 0.2702, 0.856, 0.9213], ["C", "2i", 0.2738, 0.743, 0.043], ["C", "2i", 0.2782, 0.0621, 0.7623], ["C", "2i", 0.2919, 0.4297, 0.3903], ["C", "2i", 0.3085, 1.0034, 0.9024], ["H", "2i", 0.0605, 0.3755, 0.0851], ["H", "2i", 0.0919, 0.1695, 0.2872], ["H", "2i", 0.1885, 0.9354, 0.6014], ["H", "2i", 0.2416, 0.209, 0.4847], ["H", "2i", 0.2955, 0.1755, 0.7124], ["H", "2i", 0.3556, 0.4549, 0.474], ["H", "2i", 0.3504, 0.0636, 0.9805], ["B", "2i", 0.3363, 0.6981, 0.2882], ["O", "2i", 0.2173, 0.8209, 0.8005], ["O", "2i", 0.3624, 0.7727, 0.1379], ["N", "2i", 0.1953, 0.6251, 0.0513], ["N", "2i", 0.278, 0.5392, 0.2792], ["F", "2i", 0.1602, 0.8188, 0.4113], ["F", "2i", 0.4699, 0.3528, 0.6842]], "relaxed_in": "r²SCAN+rVV10", "starting_structure": "a measured one from the Crystallography Open Database"}, "ground_state": {"method": "r²SCAN+rVV10", "program": "dft", "energy_above_hull_meV_per_atom": 260, "band_gap_eV": 2.52, "magnetic_order": "none"}, "notes_on_the_results": {"notes": ["Spin–orbit coupling doesn't change the gap in r²SCAN on this structure, and so is taken not to change HSE06's.", "The remaining notes are on the crystal's structure and ground state.", "Its volume ends 5% smaller than in the measured structure from which it began. The calculation leaves out thermal and zero-point expansion."]}, "run_times": {"this_property": ["HSE06 single point with band energies (48 atoms, 24 k-points, bands at 5 k-points): 30 s on 32 vCPUs (Intel Xeon).", "r²SCAN single point, 2 runs (48 atoms): 7 s (24 k-points) and 23 s (96 k-points) on 16 vCPUs (Intel Xeon).", "r²SCAN single point with band energies, 3 runs (48 atoms, 24 k-points): from 12 s (bands at 15 k-points) to 30 s (bands at 91 k-points) on 16 vCPUs (Intel Xeon), summing to 68 s.", "r²SCAN+SOC single point with band energies (48 atoms, 24 k-points, with a search for the band edges over many further k-points): 24 s on 16 vCPUs (Intel Xeon).", "Together these used 49 vCPU-minutes.", "Of these, the runs added for a study of the band edges with spin–orbit coupling (methods run: r²SCAN, r²SCAN+SOC) used 33 vCPU-minutes.", "A calculation may also rest on runs that weren't added for it."]}}